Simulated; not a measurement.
{"property": "the formation energy and dipole of a step, from a vicinal face", "crystal": "TiN, in the rock salt structure", "terrace": "(100)", "step": "the step along [010]", "vicinal_face": "(201)", "PBEsol_sizes_ang": {"terraces' width": 4.21, "step's period": 4.21, "step's height": 2.11}, "series": ["The step along [010] on TiN(100), by the terraces' width", "The step along [010] between (100) terraces, on the (201) faces of rock salt crystals, by the crystal"], "method": "Plane-wave PAW DFT in VASP 6.6.1, in r²SCAN+rVV10, PBEsol, RPBE and LDA, with the datasets N and Ti_pv (made for PBE), a cutoff of 500 eV and 0.3 eV of first-order Methfessel–Paxton smearing, from which the energies are extrapolated to none. In rVV10, b is 11.95. PBEsol relaxed the atoms, keeping their symmetry, until no force passed 0.005 eV/Å, with rough real-space projectors and 42 k-points in the whole zone. Each method's energy is a single point on that structure, stretched to the method's own bulk lattice, on 192 k-points in PBEsol and as dense a mesh in the others. Each slab's energy includes a small correction for the truncation of its Ewald sum. The runs have no spin. There is no spin–orbit, zero-point or thermal term. No reconstruction was tried, though some real faces and edges have one.", "definitions": "A vicinal face is a regular staircase of terraces and steps, each one layer high. The step's energy is the face's energy less that of its terraces, for each period or length of step, so it includes the steps' interaction at this spacing. The terraces' part is read from a straight line through the energies of relaxed flat slabs of 4 to 12 layers, whose single points have 1444 k-points, at as many Ti atoms for the area projected on the terrace. That fit, and the mean that gives the terrace's work function, weight the thicker slabs more. No edge with partly filled rows or swapped atoms was tried. The dipole is the fall in the work function from the flat terrace's, times the face's area for each period of step and the vacuum's permittivity, and is positive with its positive end outward. Each slab was cut from the bulk crystal with a centre of inversion, so that its two faces are alike, and no atom is held. Lengths are in Å, and atoms are listed from the outermost in. Neighbours are those within 2.53 Å as cut. An atom's move and the mean change in its distances to them are from the slab as cut. Its d centre is the mean energy of its filled d states, relative to the Fermi level.", "known_errors": "This method missed our check against 13 measured step energies, some of which are free energies at high temperature. r²SCAN+rVV10's median error was 17% (PBEsol 11%, LDA 14%, RPBE 41%), within our mark of 20%, but only 61% of clearly different pairs came in the right order, where we asked for 80%. Its eight values on Cu, Ag, Pt and Pb were all within 20%, and two on TiN(100) within 31%. On Nb(110) it was five times the measured value, whose surface probably held oxygen. Its dipoles were 28% under the measured one on Cu(111), and 76% under on Pt(111). In PBEsol tests, steps' energies on Cu(111), Cu(100), Ru(0001), Mo(110) and Ir(111) stayed within ±1.5% in slabs 16 to 24 Å thick. Al's were up to 17% higher at 18 Å than at 24 Å with a denser k-mesh and wider smearing, and their dipoles were up to 3.5 times as large, or of the other sign. From 24 to 36 Å, four of Al's then stayed within ±3%, though their dipoles still moved by 10 to 28%. One on Ir(110) varied by ±9% from 18 to 30 Å, one on Pb(100) by ±10% from 18 to 24 Å, and one on Pb(111) by ±13% from 18 to 36 Å. On wide terraces of Cu and Ag, a k-mesh 1.7 times as dense each way moved them by 1 to 3%. Relaxing in each method moved those on Cu, Ru, Mo and TiN(100) by at most 0.5%. None of 13 steps found a lower structure when shaken in a cell twice as long.", "step_energy_meV_per_period": {"r²SCAN+rVV10": 1226, "PBEsol": 1183, "RPBE": 992, "LDA": 1253}, "step_energy_meV_per_ang": {"r²SCAN+rVV10": 289.4, "PBEsol": 281.0, "RPBE": 231.7, "LDA": 299.6}, "agreement": "The methods agree on its sign, and their range is 22% of their mean.", "changes_in_PBEsol's_energy_per_period_in_numerical_checks": {"a slab about 13 Å thick in place of 18": "-20 meV (2%)", "a k-mesh about 1.25 times as coarse each way": "+1 meV (0%)", "the two flat slabs of the nearest thicknesses in place of the line through all": "+11 meV (1%)"}, "trial_with_spin": "In r²SCAN+rVV10, on the relaxation's k-mesh and begun with 1 μB on each transition-metal atom, the thinner slab kept no moment over 0.05 μB.", "vicinal_face's_surface_energy_J_per_m2": {"r²SCAN+rVV10": 2.594, "PBEsol": 2.309, "RPBE": 1.71, "LDA": 2.553}, "vicinal_face's_work_function_eV": {"r²SCAN+rVV10": 2.97, "PBEsol": 3.03, "RPBE": 2.82, "LDA": 3.32}, "step_dipole_debye_per_period": {"r²SCAN+rVV10": -0.035, "PBEsol": -0.018, "RPBE": -0.021, "LDA": -0.019}, "change_in_PBEsol's_dipole_on_the_thinner_slab": "+0.009 debye", "in_PBEsol": {"missing_neighbours_per_period_beyond_the_terraces'": 2.0, "fall_in_the_step's_energy_by_relaxation_meV_per_period": 349, "slab": {"face": "(201)", "atoms": {"Ti": 17, "N": 17}, "thickness_in_the_terrace's_layers": 8.5, "cell_ang": [[4.211, 0.0, 0.0], [2.105, 4.708, 0.0], [0.0, 0.0, 27.1]], "upper_face's_atoms_that_lack_neighbours": ["N at 4.21 0.86 21.10; 4 neighbours; moved by +0.00 -0.08 +0.02; bonds -0.8%", "Ti at 2.11 0.83 20.91; 4 neighbours; moved by +0.00 -0.11 -0.17; bonds -3.9%; d centre -3.33 eV", "N at 4.21 3.80 20.16; 5 neighbours; moved by +0.00 +0.04 +0.02; bonds -2.3%", "Ti at 2.11 3.86 20.02; 5 neighbours; moved by +0.00 +0.10 -0.12; bonds -1.8%; d centre -3.48 eV"]}}, "terrace's_surface_energy_J_per_m2": {"r²SCAN+rVV10": 1.805, "PBEsol": 1.512, "RPBE": 1.045, "LDA": 1.706}, "terrace's_work_function_eV": {"r²SCAN+rVV10": 2.9, "PBEsol": 2.99, "RPBE": 2.78, "LDA": 3.29}, "bulk_lattices_ang": {"r²SCAN+rVV10": {"a": 4.235}, "PBEsol": {"a": 4.211}, "RPBE": {"a": 4.28}, "LDA": {"a": 4.181}}, "doubts": ["Some of these results are doubtful; see the notes after them."], "notes_on_the_results": {"doubts": ["The thinner slab moves PBEsol's dipole of -0.018 debye by 0.009, so the dipoles are only rough."]}, "run_times": ["r²SCAN+rVV10 fit of a bulk lattice, in VASP (2 atoms): 189 s on 16 vCPUs (AMD EPYC).", "PBEsol fit of a bulk lattice, in VASP (2 atoms): 48 s on 16 vCPUs (AMD EPYC).", "RPBE fit of a bulk lattice, in VASP (2 atoms): 60 s on 16 vCPUs (AMD EPYC).", "LDA fit of a bulk lattice, in VASP (2 atoms): 68 s on 16 vCPUs (AMD EPYC).", "PBEsol relaxation of a slab, in VASP (34 atoms): 693 s on 32 vCPUs (AMD EPYC).", "r²SCAN+rVV10 single point of a slab, in VASP (34 atoms): 1,706 s on 32 vCPUs (AMD EPYC).", "PBEsol relaxation of a slab, in VASP, 10 runs (8 to 24 atoms): 217 to 1,966 s each on 16 vCPUs (AMD EPYC).", "r²SCAN+rVV10 single point of a slab, in VASP, 10 runs (8 to 24 atoms): 506 to 3,636 s each on 16 vCPUs (AMD EPYC).", "PBEsol single point of a slab, in VASP, 2 runs (34 atoms): 710 to 1,025 s each on 32 vCPUs (AMD EPYC).", "PBEsol single point of a slab, in VASP, 10 runs (8 to 24 atoms): 178 to 1,937 s each on 16 vCPUs (AMD EPYC).", "RPBE single point of a slab, in VASP (34 atoms): 747 s on 32 vCPUs (AMD EPYC).", "RPBE single point of a slab, in VASP, 9 runs (8 to 24 atoms): 150 to 1,679 s each on 16 vCPUs (AMD EPYC, Intel Xeon).", "LDA single point of a slab, in VASP (34 atoms): 894 s on 32 vCPUs (AMD EPYC).", "LDA single point of a slab, in VASP, 9 runs (8 to 24 atoms): 160 to 1,466 s each on 16 vCPUs (AMD EPYC, Intel Xeon)."]}